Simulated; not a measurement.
{"material": "P6₃/mmc Tl(0001) on P6/mmm AlB₂(0001)", "family": "joints between two conductors", "design": {"substrate": "AlB2", "film": "Tl", "fit": 1}, "method": "One abrupt interface between two stoichiometric slabs in vacuum, at 0 K, with the film strained to the substrate. Indices are on the axes of each space group's standard setting. Each crystal was relaxed beforehand in r²SCAN+rVV10 in VASP. The learned potential PET-MAD ranked its faces and endings, and with D3 chose the arrangement, and but for magnetic metals and some other magnets set the film's thinning and inner displacements and each slab's far face, which DFT holds as they are. r²SCAN+rVV10 in our DFT code (PAW, 480 eV, dipole correction) relaxed up to 6 Å on each side of the interface, and the same atoms of each slab alone, for up to three pairs of endings. The values are those of the pair with the highest work of separation less the cost of its two cuts, which is the potential's less what the bare slabs gain in DFT.", "check_against_measurements": {"summary": "The works were compared with published values for 30 pairs. The 6 pairs of solid elements, whose values rest on estimated surface energies, were 0.27 J/m² off (root mean square), but the 24 of a metal on a carbide, nitride or boride, mostly measured as liquid drops and then raised by 28% (the median by which the solid metals' calculated surface energies exceed their liquids' measured surface tensions), were 1.3 J/m² too high on average, and their differences hardly beat predicting none (1.15 against 1.26 J/m²). The work functions of 41 faces, nearly all of elements, were 0.31 eV off, and 0.11 eV too low on average. Works between other compounds, and the distance, are unchecked. About a fifth of the library was added after this comparison: most of its magnets, ordered alloys and semimetals, every crystal of over 24 atoms, and those with Pr, Nd or a noble gas.", "properties": {"work of separation": {"bar": "missed, with an error in a change of 1.18 J/m², against a bar of 0.45 and 1.44 for predicting no change", "least_change_taken_as_resolved": "1.45 J/m²"}, "contact potential": {"bar": "missed, with an error in a change of 0.41 eV, against a bar of 0.30 and 0.82 for predicting no change", "least_change_taken_as_resolved": "0.45 eV"}}}, "warnings": ["Nothing tests how far the two crystals would react in time, or whether this interface could be grown. Other faces, endings or oxygen contents can give very different values."], "substrate": {"formula": "AlB2", "space_group": "P6/mmm", "lattice_lengths_A": [2.988, 2.988, 3.265], "face": "(0001)", "cells_in_the_ending": 1, "outer_planes_before_relaxing": "B₂, Al at 1.6 Å", "on_the_relaxed_bare_face": "each element's outermost atom lies at a depth of 0.0 Å for B and 1.5 Å for Al", "bare_work_function_eV": 6.11}, "film": {"formula": "Tl", "space_group": "P6_3/mmc", "lattice_lengths_A": [3.499, 3.499, 5.533], "face": "(0001)", "cells_in_the_ending": 1, "outer_planes_before_relaxing": "Tl, Tl at 2.8 Å", "note": "The lattice lengths are the unstrained crystal's, and the bare levels the strained film's.", "bare_work_function_eV": 3.68}, "fit": "3 cells of Tl(0001) on 4 of AlB₂(0001), with [01-10] along [11-20], in 30.9 Å² and 63 atoms; the film is strained by −1.4% and −1.4% in the plane and +1.7% along its normal", "values": {"work_of_separation_J_per_m2": 1.5, "shortest_distance_across_A": 2.56, "contact_potential_eV": -2.43}, "standard_errors": {}, "definitions": {"work_of_separation_J_per_m2": "The energy to part the interface into two relaxed slabs, with the film still strained.", "shortest_distance_across_A": "The shortest distance between an atom of the substrate and one of the film.", "contact_potential_eV": "The film's work function less the substrate's, on the bare faces that join."}, "search": ["the learned potential PET-MAD, with D3's dispersion, relaxed 32 placings of 2 pairs of endings, and has a work of separation of 1.49 J/m² for this one", "AlB₂ ends, before relaxing and in one cell of its face, in B₂, Al at 1.6 Å", "Tl ends, before relaxing and in one cell of its face, in Tl, Tl at 2.8 Å"], "other_endings": ["in the same DFT with AlB₂ ending in Al, B₂ at 1.6 Å, which ranks 0.42 J/m² behind: contact potential −0.87 eV and work of separation 1.08 J/m², with a bare work function of 4.55 eV for AlB₂ and Tl–Al nearest across (its joined cell's furthest atom, of Tl, moved 0.22 Å)"], "bonding": "shortest distance across 2.56 Å (Tl–B, the film's atom first); contacts within 1.17 times their covalent radii and 0.7 Å of both atoms' shortest: Tl–B 6.5 per nm² at 2.56 Å", "structure": {"cell_A": [[5.977, 0.0, 0.0], [-2.988, 5.176, 0.0], [0.0, 0.0, 40.32]], "symbols": "Al B B Al B B Al B B Al B B Al B B Al B B Al B B Al B B Al B B Al B B Al B B Al B B Al B B Al B B Al B B Al B B Tl Tl Tl Tl Tl Tl Tl Tl Tl Tl Tl Tl Tl Tl Tl", "substrate_atoms": 48, "positions_from_the_learned_potential_A": [[0.0, 0.01, 7.43], [0.0, 1.73, 9.21], [1.5, 0.87, 9.21], [-0.0, 0.0, 10.8], [-0.0, 1.73, 12.42], [1.49, 0.86, 12.42], [0.0, 0.0, 14.06], [0.0, 1.72, 15.66], [1.5, 0.86, 15.67], [2.98, 5.17, 17.36], [-0.01, 1.72, 18.86], [1.49, 0.85, 18.85], [-1.49, 2.6, 7.43], [-1.49, 4.32, 9.21], [0.01, 3.45, 9.21], [-1.5, 2.59, 10.8], [-1.49, 4.31, 12.42], [-0.0, 3.45, 12.42], [-1.49, 2.59, 14.06], [-1.49, 4.31, 15.66], [0.01, 3.45, 15.66], [4.48, 2.58, 17.34], [-1.5, 4.3, 18.86], [-0.01, 3.44, 18.86], [2.99, 0.01, 7.43], [2.99, 1.73, 9.21], [4.49, 0.87, 9.21], [2.99, 0.0, 10.8], [2.99, 1.73, 12.42], [4.48, 0.86, 12.42], [2.99, 0.0, 14.06], [2.99, 1.72, 15.66], [4.49, 0.86, 15.66], [-0.01, 5.17, 17.36], [2.98, 1.72, 18.86], [4.47, 0.85, 18.86], [1.5, 2.6, 7.43], [1.5, 4.32, 9.21], [3.0, 3.45, 9.21], [1.49, 2.59, 10.8], [1.49, 4.31, 12.42], [2.99, 3.45, 12.42], [1.49, 2.59, 14.06], [1.5, 4.31, 15.67], [2.99, 3.44, 15.66], [1.49, 2.58, 17.36], [1.49, 4.3, 18.85], [2.98, 3.44, 18.86], [1.95, 1.62, 32.89], [-0.04, 5.07, 30.05], [1.95, 1.62, 27.24], [0.0, 5.15, 24.4], [1.48, 0.84, 21.39], [-1.04, 3.34, 32.89], [-0.04, 1.62, 30.05], [-1.04, 3.35, 27.24], [-0.0, 1.71, 24.41], [4.48, 2.57, 21.17], [1.95, 5.07, 32.89], [2.95, 3.34, 30.05], [1.95, 5.07, 27.24], [3.0, 3.42, 24.42], [1.49, 4.29, 21.38]], "relaxed_positions_A": [[0.0, 0.01, 7.43], [0.0, 1.73, 9.21], [1.5, 0.87, 9.21], [-0.0, 0.0, 10.8], [0.0, 1.73, 12.42], [1.49, 0.86, 12.42], [0.0, 0.0, 14.06], [0.0, 1.72, 15.66], [1.49, 0.86, 15.65], [2.99, 5.17, 17.38], [0.0, 1.72, 18.83], [1.49, 0.86, 18.83], [-1.49, 2.6, 7.43], [-1.49, 4.32, 9.21], [0.01, 3.45, 9.21], [-1.5, 2.59, 10.8], [-1.49, 4.31, 12.42], [0.0, 3.45, 12.42], [-1.49, 2.59, 14.06], [-1.49, 4.31, 15.66], [0.0, 3.45, 15.66], [4.48, 2.59, 17.36], [-1.49, 4.31, 18.83], [-0.0, 3.45, 18.83], [2.99, 0.01, 7.43], [2.99, 1.73, 9.21], [4.49, 0.87, 9.21], [2.99, 0.0, 10.8], [2.99, 1.73, 12.42], [4.48, 0.86, 12.42], [2.99, 0.0, 14.06], [2.99, 1.72, 15.66], [4.48, 0.86, 15.66], [-0.0, 5.18, 17.38], [2.99, 1.72, 18.83], [4.48, 0.87, 18.83], [1.5, 2.6, 7.43], [1.5, 4.32, 9.21], [3.0, 3.45, 9.21], [1.49, 2.59, 10.8], [1.49, 4.31, 12.42], [2.99, 3.45, 12.42], [1.49, 2.59, 14.06], [1.5, 4.31, 15.65], [2.99, 3.45, 15.66], [1.49, 2.59, 17.38], [1.5, 4.31, 18.83], [2.99, 3.45, 18.83], [1.99, 1.69, 32.82], [-0.0, 5.14, 29.98], [1.99, 1.7, 27.16], [-0.06, 5.05, 24.37], [1.55, 0.9, 21.39], [-1.0, 3.42, 32.82], [-0.0, 1.69, 29.98], [-1.0, 3.42, 27.16], [-0.08, 1.61, 24.32], [4.51, 2.62, 21.14], [1.99, 5.14, 32.82], [2.99, 3.42, 29.98], [1.99, 5.15, 27.16], [2.95, 3.31, 24.32], [1.51, 4.37, 21.39]], "largest_force_eV_per_A": 0.045}, "run_times": ["structure search with the learned potential PET-MAD and D3 (63 atoms): 158 s on 16 vCPUs (AMD EPYC).", "r²SCAN+rVV10 relaxation of a slab in our DFT code, 5 runs (15 to 63 atoms): 30 to 88 s each on 16 vCPUs (AMD EPYC).", "r²SCAN+rVV10 single point of a slab in our DFT code, 5 runs (15 to 63 atoms): 17 to 62 s each on 16 vCPUs (AMD EPYC)."]}